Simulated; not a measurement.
{"material": "amorphous Ge₃₅Sn₁₅Te₃₅Se₁₅", "nominal_atomic_percent": {"Ge": 35.0, "Se": 15.0, "Sn": 15.0, "Te": 35.0}, "how_its_cells_were_made": "A learned potential (a NEP) cooled 6 melts of about 100 atoms (starting temperature 1200 K) at 0.7 to 2.1 K/ps, under 0.3 GPa, and another, PET-MAD, annealed them. VASP, in r²SCAN+rVV10 without spin, then relaxed each glass's atoms and volume at 0 K. The melts were cooled under a load, which was chosen to bring six trial glasses near their measured densities. So fast a quench leaves more disorder than a real glass has, and the composition may really crystallise or unmix.", "cell": "Number 6 of 6. One cell's values scatter about the glass's.", "atoms_in_the_cell": {"Ge": 35, "Se": 15, "Sn": 15, "Te": 35}, "structure": {"method": "A learned potential's quench, last relaxed in r²SCAN+rVV10 by our DFT code.", "cubic_cell_side_angstrom": 14.334, "positions_angstrom": {"Ge": [[14.3, 5.22, 0.05], [10.15, 8.15, 9.3], [2.42, 6.06, 14.26], [6.82, 2.77, 7.57], [8.35, 14.07, 7.03], [12.42, 13.52, 5.21], [12.01, 9.93, 8.27], [1.98, 12.82, 14.07], [0.14, 2.67, 7.93], [7.04, 9.91, 8.66], [1.7, 1.79, 3.69], [13.41, 6.87, 3.39], [6.78, 6.06, 3.66], [12.12, 5.85, 12.28], [3.86, 4.25, 1.03], [8.34, 8.58, 0.88], [7.83, 2.71, 0.69], [0.57, 12.8, 8.87], [10.75, 2.49, 7.19], [11.98, 5.24, 5.41], [7.3, 2.46, 4.35], [5.45, 11.96, 11.97], [9.58, 5.66, 9.13], [4.28, 8.55, 2.78], [8.56, 0.09, 13.89], [13.75, 10.01, 13.92], [3.95, 14.26, 1.51], [3.95, 3.26, 7.0], [6.06, 9.57, 4.81], [3.11, 11.04, 9.19], [10.04, 11.72, 1.88], [13.51, 1.79, 11.65], [13.89, 9.3, 6.37], [7.62, 10.76, 1.99], [0.46, 4.72, 9.49]], "Se": [[3.2, 14.11, 3.94], [0.13, 4.69, 2.59], [0.43, 11.53, 1.14], [10.05, 14.12, 1.6], [11.82, 7.95, 11.08], [2.54, 8.35, 0.76], [4.35, 10.92, 6.11], [8.18, 8.79, 10.64], [4.78, 9.14, 9.54], [7.42, 4.95, 9.89], [8.71, 1.57, 8.74], [0.28, 13.9, 12.41], [8.34, 4.29, 2.69], [13.1, 3.01, 5.89], [2.06, 1.68, 6.88]], "Sn": [[1.21, 5.44, 5.68], [9.66, 3.04, 12.61], [2.38, 0.41, 10.79], [4.41, 9.05, 13.22], [9.91, 11.45, 11.34], [2.52, 11.44, 4.05], [6.75, 6.47, 12.03], [7.06, 1.13, 11.16], [3.98, 8.23, 7.04], [10.7, 5.63, 1.89], [10.0, 9.99, 5.68], [0.23, 8.91, 11.4], [12.22, 2.94, 2.86], [4.32, 13.93, 8.34], [12.35, 13.9, 0.04]], "Te": [[11.43, 4.06, 10.27], [13.76, 0.41, 2.95], [2.25, 2.1, 0.93], [1.35, 9.0, 8.42], [5.8, 3.72, 13.57], [9.63, 5.93, 13.48], [3.44, 6.56, 11.88], [7.8, 11.62, 4.64], [5.89, 0.57, 6.06], [4.82, 11.07, 1.85], [11.11, 10.58, 13.99], [2.4, 10.91, 11.98], [10.51, 14.3, 11.9], [1.57, 3.11, 11.55], [0.35, 12.16, 6.18], [9.76, 1.19, 4.99], [6.81, 12.88, 9.74], [13.08, 7.6, 0.73], [10.57, 12.08, 7.68], [7.16, 7.96, 6.71], [12.18, 2.6, 14.21], [4.64, 0.1, 12.76], [4.5, 4.39, 3.58], [1.4, 8.12, 4.37], [9.49, 4.92, 6.57], [9.51, 7.9, 3.16], [11.93, 11.23, 3.7], [7.71, 11.88, 13.55], [4.85, 2.35, 9.53], [13.26, 6.52, 7.36], [13.14, 0.55, 8.89], [13.06, 11.28, 10.39], [6.07, 7.13, 1.26], [2.79, 5.4, 8.22], [6.57, 0.84, 2.2]]}}, "density": {"method": "The volume that VASP's r²SCAN+rVV10 gave after the learned potential's quench.", "known_error": "It was about 4% under the measured density in 32 chalcogenide glasses and films.", "g_per_cm3": 5.62}, "thermal_conductivity": {"method": "Calculated by the harmonic theory of Allen and Feldman, in r²SCAN+rVV10 without spin, by our plane-wave PAW DFT code. That relaxed the cell's atoms again at its volume, to 0.003 eV/Å, and found its force constants by perturbation theory, at 300 eV and Γ. They were interpolated to 4×4×4 wavevectors, with the long-ranged forces of the Born charges. A mode's diffusivity sums its couplings to the others by the heat flux, and we gave that sum's delta function a Gaussian's standard deviation of 0.32 meV, which is four spacings of the lower half of the modes. The modes have Bose–Einstein statistics, and the structure is frozen at every temperature. Anharmonicity, the long free paths of sound waves, any electrons' heat and a film's interfaces are left out.", "known_error": "It usually reads low, and it failed its check on changes. For about 35 chalcogenide glasses and films at room temperature, it gave a median of about 0.75 of the measured value, and 0.6 to 1.15 for eight in ten. Most bulk selenides read about 0.7, as did Ge₂Sb₂Te₅, the best-measured film, while one laboratory's films and two Te-rich glasses mostly read high. It followed the changes among bulk Ge–Ga–Se glasses, but among like tellurides it did worse than assuming none. Other temperatures are unchecked, and many such glasses soften or crystallise below 600 K.", "at_300_k_w_per_m_k": 0.19, "along_x_y_and_z_at_300_k_w_per_m_k": [0.205, 0.183, 0.183], "by_temperature_w_per_m_k": {"100 K": 0.174, "150 K": 0.184, "200 K": 0.188, "250 K": 0.189, "300 K": 0.19, "400 K": 0.191, "500 K": 0.192, "600 K": 0.192}}, "dielectric_response": {"method": "Perturbation theory in r²SCAN+rVV10 by our DFT code, on one shifted k-point, with the ions' part from the harmonic modes at Γ. One soft mode can dominate that part in a cell.", "known_error": "These weren't checked against measurements, and defect levels in a quenched cell's gap can inflate them. In 99 chalcogenide cells the electronic constant was a median 6% above that of a method in VASP, and the static one 9%. In this cell, the program warned that the k-points may be too few for this response.", "electronic_dielectric_constant": 20.1, "static_dielectric_constant": 44.4, "mean_born_charges_e": {"Ge": 2.45, "Se": -2.99, "Sn": 3.6, "Te": -2.71}}, "notes_on_the_results": {"remarks": ["1 of the 6 melts showed Bragg peaks at first, and ended amorphous only when cooled again, faster."]}, "run_times": ["r²SCAN+rVV10 relaxation, perturbation theory with a field and Allen–Feldman sums in our DFT code (100 atoms): 1,213 s on 16 vCPUs (AMD EPYC)."]}